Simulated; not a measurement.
{"material": "amorphous SiO₂/largely crystalline HfO₂ with an oxide layer of 75% Ba and 25% Y", "family": "dipole layers between amorphous silica and largely crystalline hafnia", "design": {"dopant": "Ba", "codopant": "Y", "share": 25}, "added_cations_1e14_per_cm2": {"Ba": 5.44, "Y": 1.81}, "method": "Learned potentials made this structure. NEP89 quenched the two films, and PET-MAD relaxed them, and then, with every mass set to 25 u, melted the middle of the stack at 5000 K, held it at 3200 K for 4.5 ps, cooled it to 1400 K in 9 ps and then to 100 K, and relaxed it. r²SCAN at 500 eV (PAW, Γ point, dipole correction) then relaxed it for up to 12 steps, towards 0.12 eV/Å. Atoms tagged 0 stayed where the potentials put them, and those tagged 2 moved as one body. The undoped stacks' and crystalline oxides' values were calculated beforehand in the DFT code, with the same PAW files. A threshold shift is the vacuum step of a blank, which is the same stack with a layer of HfO₂, less this stack's.", "check_against_measurements": "This method missed its check: for six elements, differences between mean shifts were 0.32 V off, where 0.25 was allowed and predicting no change gives 0.44. That supports a large change's direction, and not its size. The other quantities are unchecked. No measured shift was compared for Ba. Measured with Y alone, in other stacks: −0.14 V for 0.1 nm of its oxide, and −0.22 V for 0.7 nm (Zheng et al., IEEE Transactions on Electron Devices, 2022).", "limits": "There is no silicon channel, gate metal or fixed charge, and the layer was put at the interface by hand. The potentials have no explicit long-range electrostatics. PET-MAD's energies favour large dipoles more than r²SCAN's do, so it probably exaggerates differences between layers. The slab's free faces can set its gap. The melt's height is fixed by an assumed volume for each oxide, which the added thickness mostly repeats.", "note": "This is one small glass. Its step scatters from glass to glass by 0.6 to 1.2 V, depending on the layer, so only the mean of many is a prediction. A state's shares are as the DFT code divides it among the atoms, and another division would give other shares.", "zero_of_the_shifts": "The blank only adds HfO₂ to HfO₂, which should shift nothing, yet its vacuum step lies 0.26 ± 0.05 V from that of the stack with no layer, for an unknown cause. So the zero of these shifts is unsure by about that much, and those from the blank were mostly more negative than the measured ones.", "threshold_shift_of_all_cells_V": {"mean": -1.22, "standard_error": 0.086, "cells": 128, "mean_from_the_stack_with_no_layer": -0.955}, "r2SCAN": {"vacuum_step_hafnia_less_silica_eV": -0.463, "slab_gap_eV": 3.806, "highest_filled_state_shares": {"Si": 0.01, "O": 0.91, "Hf": 0.01, "Ba": 0.05, "Y": 0.02}, "lowest_empty_state_shares": {"Si": 0.02, "O": 0.5, "Hf": 0.09, "Ba": 0.39, "Y": 0.0}, "threshold_shift_V": -1.629, "largest_force_left_eV_per_angstrom": 0.167, "dopants": {"Ba": {"effective_coordination_number": 5.62, "oxygen_bond_angstrom": 2.691, "share_of_its_oxygens_on_Si": 0.38, "share_of_its_oxygens_on_Hf": 0.69}, "Y": {"effective_coordination_number": 5.15, "oxygen_bond_angstrom": 2.237, "share_of_its_oxygens_on_Si": 0.62, "share_of_its_oxygens_on_Hf": 0.25}}, "Si_O_Si_bridges": 43, "oxygens_on_one_Si": 10, "O_O_bonds": 0}, "structure_from_the_learned_potentials": {"cell_angstrom": [10.5, 10.5, 30.0], "elements": "Si O Si Si Si O O O O Si O O Si O O O O O Si O O Si O O Si Si O Si O Si O O O O Si O O Si O Si O O O Si Si O Si Si Si O Si O O O Si O O O O O O O O Si O O O O O Si O O O Hf Hf Hf Hf Hf Hf O Hf O Hf O O O O O Hf Hf O O O O Hf O O O Hf O O O O O Hf O O O O Hf Hf Hf Hf O O O O O O O O Hf O Hf O O O Hf O O O O Hf O O O O Hf O Hf O O Hf O O O O Ba O Ba Ba O O Ba O Y Y Ba O O Ba", "tags": "11110110001110111110001100100110001001000111100100111100011001000011011112122121111121212221122221111212121121221211221111211221112211222222122211111111111111111", "positions_angstrom": [[8.303, 8.85, 12.15], [9.373, 10.044, 12.097], [5.491, 8.839, 11.063], [2.142, 6.986, 9.613], [8.864, 7.868, 6.566], [0.26, 1.692, 12.217], [1.153, 5.699, 9.779], [5.533, 2.681, 6.904], [7.373, 4.471, 6.264], [2.384, 2.802, 9.119], [2.942, 6.76, 13.599], [9.413, 4.291, 10.472], [5.487, 4.974, 12.009], [10.433, 10.126, 8.794], [4.49, 9.972, 10.525], [8.984, 1.247, 10.056], [8.602, 7.963, 10.782], [3.354, 1.784, 9.939], [7.657, 7.481, 9.548], [9.747, 3.645, 5.615], [7.304, 3.575, 8.708], [9.928, 2.061, 5.995], [6.297, 6.172, 12.649], [8.417, 8.053, 13.516], [4.35, 5.27, 9.024], [6.373, 3.944, 7.414], [2.159, 7.642, 11.082], [0.784, 9.171, 7.782], [3.167, 4.187, 8.904], [3.58, 5.38, 14.232], [0.766, 4.634, 12.214], [6.188, 0.344, 5.885], [8.029, 0.079, 7.73], [1.421, 7.861, 8.468], [0.55, 4.47, 10.648], [2.064, 2.247, 7.656], [4.922, 0.519, 8.237], [6.558, 2.157, 12.068], [10.311, 8.581, 6.645], [8.949, 4.845, 6.396], [3.718, 6.763, 9.103], [4.539, 8.008, 12.062], [6.732, 9.397, 11.981], [8.458, 4.599, 9.214], [4.696, 0.896, 9.816], [1.906, 10.106, 7.099], [2.13, 1.106, 6.522], [9.407, 1.104, 11.649], [5.07, 1.144, 6.737], [5.334, 5.141, 7.755], [4.767, 1.401, 14.624], [5.89, 1.602, 10.684], [2.401, 4.482, 14.868], [7.613, 5.884, 9.671], [7.746, 10.481, 6.124], [3.649, 1.097, 5.939], [9.071, 6.394, 5.891], [5.049, 5.04, 10.452], [6.604, 3.767, 12.013], [9.815, 1.931, 7.624], [0.899, 1.515, 5.524], [5.765, 1.788, 13.424], [9.45, 4.824, 7.953], [9.256, 0.728, 8.563], [8.181, 7.773, 8.051], [7.981, 8.925, 5.685], [4.161, 4.541, 12.9], [8.088, 1.757, 12.367], [8.751, 1.072, 5.407], [2.943, 7.937, 12.468], [6.175, 8.08, 9.801], [1.1, 3.088, 10.003], [1.643, 0.834, 20.914], [6.982, 9.113, 24.164], [1.435, 6.609, 19.078], [8.732, 6.529, 23.065], [5.23, 1.278, 23.062], [5.524, 2.518, 19.399], [5.23, 6.527, 23.066], [0.103, 0.34, 18.483], [6.793, 5.136, 20.474], [6.469, 0.797, 18.497], [10.026, 7.141, 16.442], [2.735, 0.019, 16.632], [1.729, 10.408, 24.533], [10.016, 6.126, 18.316], [10.485, 5.121, 22.585], [1.942, 6.402, 20.997], [10.481, 9.116, 24.164], [1.73, 6.528, 23.069], [10.478, 10.37, 22.58], [7.018, 8.753, 19.102], [3.544, 6.499, 18.896], [3.479, 10.365, 22.578], [10.481, 3.864, 24.166], [6.982, 2.391, 22.774], [1.728, 2.714, 24.59], [7.308, 3.577, 19.3], [5.17, 7.75, 19.099], [8.994, 5.82, 15.496], [8.579, 6.132, 20.819], [8.732, 7.965, 24.591], [1.79, 4.516, 19.283], [5.23, 10.406, 24.535], [6.973, 10.238, 20.401], [10.482, 7.646, 22.774], [6.752, 6.326, 18.796], [0.259, 9.262, 15.932], [8.729, 10.407, 24.539], [3.505, 0.041, 20.433], [8.732, 1.278, 23.064], [3.481, 9.114, 24.163], [10.334, 10.261, 20.452], [1.731, 7.968, 24.593], [5.337, 1.142, 20.956], [5.201, 3.815, 20.945], [6.983, 10.364, 22.579], [3.48, 7.64, 22.777], [2.778, 9.18, 19.204], [8.708, 9.058, 20.76], [1.5, 7.444, 17.206], [4.75, 0.148, 17.18], [10.48, 2.398, 22.771], [8.668, 7.582, 19.288], [5.088, 9.198, 20.524], [6.982, 7.64, 22.775], [8.728, 5.156, 24.536], [1.41, 9.448, 17.711], [8.779, 1.091, 20.812], [5.011, 8.721, 17.35], [5.231, 2.714, 24.588], [3.477, 5.113, 22.583], [3.584, 5.02, 20.319], [4.46, 3.97, 18.57], [6.978, 5.114, 22.58], [3.48, 2.391, 22.775], [5.229, 5.155, 24.538], [3.48, 3.862, 24.166], [8.732, 2.715, 24.592], [1.728, 1.28, 23.06], [0.625, 1.874, 15.123], [5.231, 7.965, 24.589], [6.981, 3.862, 24.164], [1.731, 5.157, 24.545], [4.78, 5.693, 15.258], [4.98, 2.144, 16.095], [8.692, 8.233, 17.296], [5.901, 7.951, 14.515], [3.877, 1.239, 18.799], [8.815, 0.322, 16.526], [2.455, 3.05, 17.04], [2.431, 9.26, 13.137], [5.186, 6.391, 20.892], [10.069, 3.738, 20.326], [5.202, 10.4, 15.161], [1.602, 10.497, 14.614], [1.555, 2.964, 13.458], [8.74, 5.514, 12.947], [0.244, 8.38, 19.462], [3.242, 1.547, 14.116], [6.566, 4.702, 16.698]]}, "structure_after_r2SCAN": {"cell_angstrom": [10.5, 10.5, 30.0], "elements": "Si O Si Si Si O O O O Si O O Si O O O O O Si O O Si O O Si Si O Si O Si O O O O Si O O Si O Si O O O Si Si O Si Si Si O Si O O O Si O O O O O O O O Si O O O O O Si O O O Hf Hf Hf Hf Hf Hf O Hf O Hf O O O O O Hf Hf O O O O Hf O O O Hf O O O O O Hf O O O O Hf Hf Hf Hf O O O O O O O O Hf O Hf O O O Hf O O O O Hf O O O O Hf O Hf O O Hf O O O O Ba O Ba Ba O O Ba O Y Y Ba O O Ba", "tags": "11110110001110111110001100100110001001000111100100111100011001000011011112122121111121212221122221111212121121221211221111211221112211222222122211111111111111111", "positions_angstrom": [[8.319, 8.716, 12.269], [9.221, 10.064, 12.327], [5.486, 8.79, 11.181], [2.127, 6.954, 9.577], [8.864, 7.868, 6.566], [0.199, 1.553, 12.093], [1.114, 5.672, 9.614], [5.533, 2.681, 6.904], [7.373, 4.471, 6.264], [2.384, 2.802, 9.119], [2.721, 6.884, 13.613], [9.401, 4.162, 10.396], [5.365, 5.052, 11.994], [10.433, 10.126, 8.794], [4.628, 10.015, 10.591], [8.861, 1.131, 10.059], [8.639, 8.02, 10.8], [3.333, 1.747, 9.918], [7.679, 7.502, 9.578], [9.747, 3.645, 5.615], [7.304, 3.575, 8.708], [9.928, 2.061, 5.995], [6.224, 6.259, 12.535], [8.604, 7.823, 13.572], [4.35, 5.27, 9.024], [6.373, 3.944, 7.414], [2.089, 7.554, 11.049], [0.784, 9.171, 7.782], [3.167, 4.187, 8.904], [3.333, 5.466, 14.137], [0.67, 4.79, 12.094], [6.188, 0.344, 5.885], [8.029, 0.079, 7.73], [1.421, 7.861, 8.468], [0.512, 4.509, 10.55], [2.064, 2.247, 7.656], [4.922, 0.519, 8.237], [6.441, 2.174, 12.05], [10.311, 8.581, 6.645], [8.949, 4.845, 6.396], [3.718, 6.763, 9.103], [4.379, 8.097, 12.122], [6.733, 9.203, 12.181], [8.448, 4.599, 9.193], [4.707, 0.904, 9.81], [1.906, 10.106, 7.099], [2.13, 1.106, 6.522], [9.272, 1.067, 11.64], [5.07, 1.144, 6.737], [5.334, 5.141, 7.755], [4.386, 1.274, 14.31], [5.886, 1.723, 10.592], [2.188, 4.501, 14.681], [7.676, 5.9, 9.717], [7.746, 10.481, 6.124], [3.649, 1.097, 5.939], [9.071, 6.394, 5.891], [5.1, 4.996, 10.403], [6.385, 3.774, 12.204], [9.815, 1.931, 7.624], [0.899, 1.515, 5.524], [5.647, 1.592, 13.32], [9.45, 4.824, 7.953], [9.256, 0.728, 8.563], [8.181, 7.773, 8.051], [7.981, 8.925, 5.685], [3.946, 4.717, 12.751], [8.012, 1.87, 12.31], [8.751, 1.072, 5.407], [2.755, 8.014, 12.452], [6.191, 8.059, 9.898], [1.145, 3.091, 10.07], [0.798, 0.785, 20.456], [6.122, 9.038, 23.695], [0.608, 6.662, 18.567], [7.872, 6.454, 22.596], [4.37, 1.202, 22.594], [4.693, 2.466, 19.004], [4.37, 6.451, 22.597], [-0.758, 0.407, 18.049], [5.94, 5.078, 20.017], [5.661, 0.714, 18.117], [9.221, 7.285, 15.768], [1.957, 0.058, 16.138], [0.869, 10.332, 24.064], [9.205, 6.167, 17.845], [9.625, 5.045, 22.117], [1.061, 6.4, 20.503], [9.621, 9.04, 23.696], [0.87, 6.452, 22.6], [9.618, 10.294, 22.112], [6.213, 8.674, 18.6], [2.689, 6.482, 18.399], [2.619, 10.289, 22.11], [9.621, 3.788, 23.698], [6.122, 2.315, 22.306], [0.868, 2.638, 24.121], [6.512, 3.49, 18.904], [4.374, 7.641, 18.605], [8.309, 5.642, 15.246], [7.72, 6.092, 20.351], [7.872, 7.889, 24.123], [0.945, 4.517, 18.819], [4.37, 10.33, 24.066], [6.122, 10.133, 19.949], [9.622, 7.57, 22.306], [5.962, 6.234, 18.31], [-0.603, 9.566, 15.468], [7.869, 10.331, 24.07], [2.651, -0.033, 19.968], [7.872, 1.202, 22.595], [2.621, 9.038, 23.694], [9.479, 10.228, 19.995], [0.871, 7.892, 24.124], [4.479, 1.054, 20.511], [4.355, 3.749, 20.536], [6.123, 10.288, 22.11], [2.62, 7.564, 22.308], [1.909, 9.192, 18.676], [7.877, 8.984, 20.279], [0.586, 7.551, 16.647], [3.913, 0.072, 16.792], [9.62, 2.322, 22.303], [7.868, 7.504, 18.796], [4.236, 9.116, 19.996], [6.122, 7.565, 22.307], [7.868, 5.08, 24.067], [0.545, 9.554, 17.179], [7.912, 1.023, 20.359], [4.177, 8.648, 16.904], [4.371, 2.638, 24.12], [2.617, 5.037, 22.114], [2.723, 4.99, 19.842], [3.666, 3.958, 18.19], [6.118, 5.039, 22.112], [2.62, 2.315, 22.306], [4.369, 5.08, 24.07], [2.619, 3.787, 23.697], [7.872, 2.639, 24.123], [0.868, 1.204, 22.592], [0.378, 2.201, 14.694], [4.371, 7.889, 24.12], [6.121, 3.786, 23.695], [0.871, 5.081, 24.077], [4.539, 5.72, 15.149], [4.434, 2.04, 15.774], [7.811, 8.213, 16.696], [5.703, 7.869, 14.633], [3.058, 1.216, 18.378], [7.77, 0.3, 16.366], [1.688, 3.025, 16.743], [2.048, 9.306, 12.972], [4.339, 6.335, 20.407], [9.254, 3.714, 19.863], [4.732, 10.278, 14.893], [0.799, 10.65, 14.046], [1.546, 3.063, 13.157], [8.602, 5.194, 12.848], [-0.604, 8.42, 18.937], [2.98, 1.45, 13.577], [6.203, 4.43, 16.375]]}, "run_times": ["melt and quench of 2 cells with the learned potential PET-MAD, 64 runs (161 atoms): 1,936 to 6,638 s each on 4 vCPUs (AMD EPYC, Intel Xeon).", "r²SCAN relaxation, 128 runs (161 atoms): 107 to 960 s each on 16 vCPUs (AMD EPYC, Intel Xeon).", "HSE06 single point, 4 runs (161 atoms): 423 to 945 s each on 16 vCPUs (AMD EPYC, Intel Xeon)."]}